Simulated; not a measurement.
{"formula": "Sc3RuPt2", "space_group": "P4/mmm", "property": "optical response and colour of a metal", "method": {"name": "r²SCAN", "program": "dft", "known_error": "In our tests on 21 metals, its reflectance near 633 nm missed the measured one by 4 percentage points in the median, but by 19 to 28 in copper, TiN and AuAl₂, and in an earlier test by 38 in VN."}, "notes": ["The spectrum is that of independent particles, without local fields or spin–orbit coupling. The free electrons' damping isn't calculated, but taken as 0.1 eV. The transitions between bands are smeared by 0.1 eV, and their lifetimes, which would smooth peaks and dips, are left out.", "A reflectance is a flat surface's at normal incidence, and the colour is that of its mirror reflection in daylight. They and ε are means over polarisations. The film is free-standing and has that mean ε, and the sunlight is AM1.5G. The sphere is far smaller than the wavelength, and a value for a range is a mean over photon energy.", "The lowest plasmon is taken as the first energy at which ε₁ rises through zero with an ε₂ under 2, or under 5 if that zero is sharp. The strongest peak of energy loss can lie far higher. Over 8 eV ε₁ often grazes zero, so the plasmon can be many eV wide, and another zero could have counted. Its energy hasn't been tested against measurement."], "structure": {"cell": {"a": 3.303, "c": 9.421}, "sites": [["Sc", "1a", 0, 0, 0], ["Sc", "2g", 0, 0, 0.3397], ["Ru", "1d", 0.5, 0.5, 0.5], ["Pt", "2h", 0.5, 0.5, 0.1653]], "relaxed_in": "r²SCAN", "starting_structure": "a calculated one from the Alexandria database"}, "values": {"unscreened_plasma_energy_of_free_electrons_eV": 4.95, "least_unscreened_plasma_energy_over_polarisations_eV": 3.9, "polarisation_of_plasmon_and_onset": "across c", "lowest_plasmon_eV": 11.87, "interband_onset_eV": null, "reflectance_percent": {"450 nm": 39, "550 nm": 43, "633 nm": 61, "650 nm": 63}, "permittivity_at_633_nm": {"ε1": -7.0, "ε2": 12}, "interband_ε2": {"0.5 eV": 57, "0.75 eV": 50, "1 eV": 40, "1.25 eV": 31, "1.5 eV": 20, "2 eV": 11, "3 eV": 9.6, "5 eV": 14}, "plasmonic_quality_−ε1/ε2_at_633_nm": 0.59, "colour_CIELAB": {"L*": 74, "a*": 9, "b*": 9, "C*": 13}, "sunlight_absorbed_by_an_opaque_piece_percent": 40, "daylight_through_a_10_nm_film_percent": 41, "width_of_hyperbolic_range_eV": 0.0, "absorption_of_a_small_sphere_in_water_um2_per_um3": {"400 to 700 nm": 21, "700 to 1350 nm": 4.9}, "mean_interband_ε2_from_800_to_2500_nm": 39}, "ground_state": {"method": "r²SCAN", "program": "dft", "energy_above_hull_meV_per_atom": 7, "magnetic_order": "none"}, "notes_on_the_results": {"notes": ["The free electrons' plasma energy is 4.95 eV (5.4 across c and 3.9 along c). The plasmon is given for light polarised across c, where the crystal conducts best. That polarisation's ε₁ first rises through zero at 2.50 eV, but with an ε₂ of 9.5 that is too damped to count as a plasmon. The lowest zero that is sharp, or has little loss, is the plasmon at 11.87 eV.", "Up to 8 eV, the mean ε₂ of the transitions between bands has a local peak of 14 at 4.1 eV. For light polarised across c, the ε₂ of the transitions between bands is already over 1 at 0.3 eV, the lowest energy that is looked at, so no onset is given. A clear window, in which it stays under 1 just above the plasmon, is looked for only where the plasmon lies under 5 eV.", "The absorption of a small sphere of it in water has no strong, clear peak between 0.5 and 5 eV. The sphere's plasmon needs ε₁ near −3.5 and a small ε₂.", "From 4.16 eV to 4.48 eV, ε₁ is negative for one polarisation and positive for another, and that is the widest of several such stretches. But to count as hyperbolic it has to be larger in size than ε₂ in both, and no such range is 0.05 eV wide. Within that stretch it comes nearest at 4.32 eV, where ε is 4.3 + 13i across c and −2.2 + 13i along c."]}, "run_times": {"this_property": ["r²SCAN single point with independent-particle optics (6 atoms, 588 k-points, 61 empty bands, k·p interpolation between the k-points): 16 min on 4 vCPUs (AMD EPYC)."]}}